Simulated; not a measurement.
{"formula": "Li3Mg2OsO6", "space_group": "C2/m", "property": "orbital make-up of the electronic states", "method": {"name": "r²SCAN, with Löwdin's projections of the states", "program": "our DFT code", "known_error": "In our tests on 61 crystals, our DFT code and VASP agreed within 0.05 eV on a centre and 1 point on a share nine times in ten, but another choice of orbitals often changes a share by 10 to 60% of itself, and typically moves a centre by 0.1 eV, or by 0.3 for an early metal's d and 0.7 for a metal's p."}, "notes": ["Our DFT code projects the states on free atoms' orbitals, made orthogonal by Löwdin's method, and our own script averages over energy, so counts and shares are approximate.", "A shell's centre is the mean energy of the middle 80% of its filled states, over all its element's atoms, and its marks are the means around their 10% and 90% points. Its count includes its share of the bonds, so a formally empty shell has one too.", "What a shell has below the lowest energy that is counted, as in the 2s bands of N, O and F, is left out, so its count can be short.", "Energies are from the valence-band top, and states are counted down to −12 eV. A shell may have gaps between its marks, so its centre is a mean and needn't be a level. Weight in a distant band can pull a mark far out, and the centre too.", "The shares of the highest filled and the lowest empty state are means over any states that are degenerate with them. Those within 0.3 eV can differ, since a flatter band nearby can outweigh that state.", "The rest of the states lies in shells that aren't named, such as most elements' outer s, or in no orbital, as between the atoms. Most metals' empty p shells aren't projected on, so their neighbours' counts and shares take in part of that weight.", "These states are calculated without spin–orbit coupling, which would split Os 5d.", "The remaining notes are on the crystal's structure and ground state.", "With spin–orbit coupling a gap in r²SCAN is usually too narrow, so it needn't be nearer the real one than the gap without.", "The magnetic orders were compared without spin–orbit coupling, which is strong on Os, and can change which is lowest.", "r²SCAN can choose the wrong magnetic order, or give one to a crystal that really has none."], "caution": "The crystal's structure or ground state is in some doubt; see the notes after the results.", "structure": {"cell": {"a": 5.15, "b": 8.916, "c": 5.115, "beta": 109.71}, "sites": [["Li", "2a", 0, 0, 0], ["Li", "4g", 0, 0.336, 0], ["Mg", "4h", 0, 0.1667, 0.5], ["Os", "2d", 0, 0.5, 0.5], ["O", "4i", 0.2574, 0, 0.7283], ["O", "8j", 0.236, 0.3406, 0.7307]], "relaxed_in": "r²SCAN", "starting_structure": "a calculated one from the Open Quantum Materials Database"}, "values": {"filled_shells": {"Os 5d": {"electrons_per_atom": 5.3, "centre_eV": -4.44, "lower_mark_eV": -6.6, "upper_mark_eV": -0.3}, "O 2p": {"electrons_per_atom": 5.2, "centre_eV": -3.53, "lower_mark_eV": -6.0, "upper_mark_eV": -1.8}}, "shares_within_0.3_eV_of_the_valence_band_top_percent": {"O 2p": 50, "Os 5d": 47, "the rest": 4}, "shares_within_0.3_eV_of_the_conduction_band_bottom_percent": {"Os 5d": 66, "O 2p": 29, "the rest": 4}, "shares_of_the_highest_filled_state_percent": {"O 2p": 54, "Os 5d": 44, "the rest": 2}, "shares_of_the_lowest_empty_state_percent": {"Os 5d": 68, "O 2p": 27, "the rest": 5}}, "ground_state": {"method": "r²SCAN", "program": "our DFT code", "energy_above_hull_meV_per_atom": 3, "magnetic_order": "antiferromagnetic"}, "notes_on_the_results": {"notes": ["The remaining notes are on the crystal's structure and ground state.", "A non-collinear magnetic order, of which none was calculated, is likely to be lower.", "Without a U, the gap in r²SCAN of a compound with moments on an open d shell can be several times too narrow."]}, "run_times": {"this_property": ["Our DFT code, r²SCAN single point with density of states (24 atoms, 80 k-points, 891-point k-mesh for the density of states, spin-polarised): 30 s on 16 vCPUs (AMD EPYC)."]}}